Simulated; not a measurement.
{"formula": "KMo3O9", "space_group": "C2/m", "property": "a calculation that gave no result", "of": "a U for most anions' p and metals' d shells, and the gap", "method": {"name": "ACBN0, starting from the crystal as relaxed in r²SCAN+U (U = 2.7 eV on Mo)", "program": "Octopus 16.4", "in_general": "ACBN0 gives most anions' p shells and most metals' filled or filling d shells a U, from their Hartree–Fock energy, self-consistently in PBEsol without spin–orbit coupling. Its orbitals aren't orthogonalised, which can change gaps by 1 eV. A magnet starts from its ground state's order, and its orbitals' states aren't searched. On 67 crystals, four magnetic, our tests missed measured gaps by 0.5 eV on average, and by up to 2.4. Our own scripts read the gaps from them."}, "notes": ["Its times may leave out other runs that it had begun."], "structure": {"cell": {"a": 14.634, "b": 7.666, "c": 6.409, "beta": 92.4}, "sites": [["K", "4i", 0.1909, 0, 0.8391], ["Mo", "4i", 0.3768, 0, 0.3616], ["Mo", "8j", 0.0604, 0.2399, 0.2665], ["O", "4g", 0, 0.2442, 0], ["O", "4i", 0.0374, 0, 0.2942], ["O", "4i", 0.2763, 0, 0.4856], ["O", "4i", 0.3481, 0, 0.102], ["O", "4i", 0.4609, 0, 0.6943], ["O", "8j", 0.0826, 0.2634, 0.5861], ["O", "8j", 0.1702, 0.2348, 0.1993]], "relaxed_in": "r²SCAN+U (U = 2.7 eV on Mo)", "starting_structure": "a measured one from the Crystallography Open Database"}, "notes_on_the_results": {"notes": ["The calculation was stopped at our limit on time or memory, which doesn't show that ACBN0 fails here."]}, "run_times": {"this_calculation": ["Octopus, PBEsol ACBN0 self-consistent DFT+U ground state, unfinished (26 atoms, 16 k-points, 38×50×50 real-space grid, spin-polarised): 5.8 h on 32 vCPUs (Intel Xeon)."]}}